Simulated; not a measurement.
{"formula": "Nb3Rh2Au", "space_group": "P4/mmm", "property": "optical response and colour of a metal", "method": {"name": "r²SCAN", "program": "dft", "known_error": "In our tests on 21 metals, its reflectance near 633 nm missed the measured one by 4 percentage points in the median, but by 19 to 28 in copper, TiN and AuAl₂, and in an earlier test by 38 in VN."}, "notes": ["The spectrum is that of independent particles, without local fields or spin–orbit coupling. The free electrons' damping isn't calculated, but taken as 0.1 eV. The transitions between bands are smeared by 0.1 eV, and their lifetimes, which would smooth peaks and dips, are left out.", "A reflectance is a flat surface's at normal incidence, and the colour is that of its mirror reflection in daylight. They and ε are means over polarisations. The film is free-standing and has that mean ε, and the sunlight is AM1.5G. The sphere is far smaller than the wavelength, and a value for a range is a mean over photon energy.", "The lowest plasmon is taken as the first energy at which ε₁ rises through zero with an ε₂ under 2, or under 5 if that zero is sharp. The strongest peak of energy loss can lie far higher. Over 8 eV ε₁ often grazes zero, so the plasmon can be many eV wide, and another zero could have counted. Its energy hasn't been tested against measurement."], "structure": {"cell": {"a": 2.841, "c": 12.042}, "sites": [["Nb", "1a", 0, 0, 0], ["Nb", "2g", 0, 0, 0.3193], ["Rh", "2h", 0.5, 0.5, 0.1619], ["Au", "1d", 0.5, 0.5, 0.5]], "relaxed_in": "r²SCAN", "starting_structure": "a calculated one from the Alexandria database"}, "values": {"unscreened_plasma_energy_of_free_electrons_eV": 5.9, "least_unscreened_plasma_energy_over_polarisations_eV": 5.27, "polarisation_of_plasmon_and_onset": "across c", "lowest_plasmon_eV": 12.2, "interband_onset_eV": null, "reflectance_percent": {"450 nm": 54, "550 nm": 63, "633 nm": 64, "650 nm": 63}, "permittivity_at_633_nm": {"ε1": -6.7, "ε2": 30}, "interband_ε2": {"0.5 eV": 107, "0.75 eV": 56, "1 eV": 51, "1.25 eV": 35, "1.5 eV": 32, "2 eV": 29, "3 eV": 18, "5 eV": 12}, "plasmonic_quality_−ε1/ε2_at_633_nm": 0.22, "colour_CIELAB": {"L*": 83, "a*": -1, "b*": 6, "C*": 7}, "sunlight_absorbed_by_an_opaque_piece_percent": 33, "daylight_through_a_10_nm_film_percent": 17, "width_of_hyperbolic_range_eV": 0.0, "absorption_of_a_small_sphere_in_water_um2_per_um3": {"400 to 700 nm": 12, "700 to 1350 nm": 3.9}, "mean_interband_ε2_from_800_to_2500_nm": 51}, "ground_state": {"method": "r²SCAN", "program": "dft", "energy_above_hull_meV_per_atom": 13, "magnetic_order": "none"}, "notes_on_the_results": {"notes": ["The free electrons' plasma energy is 5.90 eV (6.2 across c and 5.3 along c). The plasmon is given for light polarised across c, where the crystal conducts best. With the transitions between bands, the lowest plasmon lies at 12.20 eV, where that polarisation's ε₁ rises through zero and ε₂, with the free electrons' part, is 1.6.", "For light polarised across c, the ε₂ of the transitions between bands is already over 1 at 0.3 eV, the lowest energy that is looked at, so no onset is given. A clear window, in which it stays under 1 just above the plasmon, is looked for only where the plasmon lies under 5 eV.", "At 633 nm, depending on the polarisation, it reflects 67% across c and 58% along c, a contrast of 9 points.", "The absorption of a small sphere of it in water has no strong, clear peak between 0.5 and 5 eV, but rises to 45 μm² per μm³ by 5 eV. The sphere's plasmon needs ε₁ near −3.5 and a small ε₂.", "From 2.50 eV to 4.68 eV, ε₁ is negative for one polarisation and positive for another, and that is the widest of several such stretches. But to count as hyperbolic it has to be larger in size than ε₂ in both, and no such range is 0.05 eV wide. Within that stretch it comes nearest at 3.56 eV, where ε is −6.2 + 19i across c and 4.0 + 15i along c."]}, "run_times": {"this_property": ["r²SCAN single point with independent-particle optics (6 atoms, 676 k-points, 338-point k-mesh for the optics, 104 bands, k·p interpolation between the k-points): 78 s on 4 vCPUs (AMD EPYC)."]}}